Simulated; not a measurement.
{"formula": "Ag2CrF5", "space_group": "Immm", "property": "effective masses", "method": {"name": "r²SCAN+U without spin–orbit coupling or phonons, as the bare bands' conductivity masses, averaged over each edge's carriers at 300 K", "program": "The DFT code and BoltzTraP2 26.3.1"}, "notes": ["A carrier's mass is the harmonic mean over directions.", "The distance to the next band is the least at one k-point, among the states within 0.1 eV of the edge.", "The moments are held in their order, which a real crystal may have lost at 300 K. Another order, even of nearly the same energy, can halve or double a heavy mass.", "These masses can depend strongly on the U, and with the same U two codes differed by a quarter in one of our tests. Real carriers in such a crystal may hop as small polarons, which are left out.", "The remaining notes are on the crystal's structure and ground state.", "In our tests on five chlorides and bromides, the gap in r²SCAN with a U was up to 1.5 eV too narrow. We have tested no fluoride, whose gap may be several eV too narrow.", "r²SCAN+U can choose the wrong magnetic order, or give one to a crystal that really has none."], "caution": "Some of these results are doubtful; see the notes after them.", "values": {"electron_mass_mₑ": 0.64, "electron_masses_by_direction_mₑ": {"along b": 0.57, "along a": 0.61, "along c": 0.75}, "electron_density_of_states_mass_mₑ": 0.63, "effective_density_of_conduction_states_at_300_K_per_cm3": 1.3e+19, "distance_to_the_next_conduction_band_of_its_spin_eV": 0.84, "hole_mass_mₑ": 3.9, "hole_masses_by_direction_mₑ": {"along a": 1.9, "along b": 5.4, "along c": 20}, "hole_density_of_states_mass_mₑ": 5.8, "effective_density_of_valence_states_at_300_K_per_cm3": 3.5e+20, "distance_to_the_next_valence_band_of_its_spin_eV": 0.05}, "structure": {"cell": {"a": 3.854, "b": 5.616, "c": 10.031}, "sites": [["Ag", "4i", 0, 0, 0.3532], ["Cr", "2a", 0, 0, 0], ["F", "2b", 0, 0.5, 0.5], ["F", "8l", 0, 0.2393, 0.1342]], "relaxed_in": "r²SCAN+U (U = 1 eV on Cr)", "starting_structure": "a calculated one from the Alexandria database"}, "ground_state": {"method": "r²SCAN+U", "program": "dft", "energy_above_hull_meV_per_atom": 0, "magnetic_order": "antiferromagnetic"}, "notes_on_the_results": {"notes": ["The gap of these bands, 1.90 eV, is well under HSE06's, 3.42, but HSE06 can overstate the gaps of such compounds, so either may be the nearer.", "The magnetic cell is twice as large as the crystal's primitive cell. That folds the bands, so the next band can be the same one, brought from another wavevector.", "The remaining notes are on the crystal's structure and ground state.", "The crystal's relaxation began in space group C2/c with 16 atoms in the primitive cell, and ended within 0.03 Å of the higher symmetry of space group Immm."], "on_the_method": {"known_error": "We have no test on magnets or on bands as narrow as its holes', whose masses depend strongly on the functional and the U, and whose real carriers often hop as small polarons."}}, "run_times": {"this_property": ["r²SCAN+U single point with band energies, 5 runs (16 atoms, 200 k-points, spin-polarised): from 30 s (bands at 122 k-points) to 52 s (bands at 320 k-points) on 16 vCPUs (AMD EPYC), summing to 3.5 min.", "BoltzTraP2, band interpolation and Boltzmann transport (16 atoms, 12 bands, 645 irreducible k-points): 12 s on 4 vCPUs (Intel Xeon).", "Together these used 58 vCPU-minutes."]}}